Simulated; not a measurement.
{"formula": "SrYAl", "space_group": "Cmcm", "property": "Bader charges", "method": {"name": "r²SCAN, with Bader's analysis of the density", "program": "our DFT code", "known_error": "In our tests on over 100 crystals, our DFT code's and VASP's mean charges of an element differed by 0.01 e in the median, and by about 0.3 e at most, in perchlorates, where our DFT code's match a calculation with all the electrons."}, "notes": ["A Bader charge is not an oxidation state: in a salt it's usually smaller, and in an alloy it also counts how the atoms share the space.", "Our own script averages the atoms' charges, and gives any maximum of the density on a bond between two like atoms of a non-metal or metalloid to those atoms.", "The remaining notes are on the crystal's structure and ground state.", "r²SCAN can give a metal moments that are too large, or that the real one lacks, and can choose the wrong order."], "caution": "Some of these results are doubtful; see the notes after them.", "values": {"mean_charges_e": null}, "structure": {"cell": {"a": 4.415, "b": 23.007, "c": 4.21}, "sites": [["Sr", "4c", 0, 0.1823, 0.25], ["Y", "4c", 0, 0.4364, 0.25], ["Al", "4c", 0, 0.0354, 0.25]], "relaxed_in": "r²SCAN", "starting_structure": "a calculated one from the Alexandria database"}, "ground_state": {"method": "r²SCAN", "program": "our DFT code", "energy_above_hull_meV_per_atom": 74, "magnetic_order": "ferromagnetic", "kind_of_order_is_decided_in_this_method": false}, "notes_on_the_results": {"notes": ["A run for this analysis departs from the ground state's: a moment differs by 0.58 μB. So one of the two isn't converged, or they are in different states. For that reason its figures, which follow, don't count as the crystal's values.", "Bader charges, in e, as each element's mean: Sr +0.92, Y +0.70 and Al −1.61.", "The atoms' regions have mean volumes, in Å³, of: Sr 34.3, Y 37.3 and Al 35.3.", "The remaining notes are on the crystal's structure and ground state.", "The magnetic order is undecided, since the lowest states are too close to rank with confidence."]}, "run_times": {"this_property": ["Our DFT code, r²SCAN single point with Bader charges, 2 runs (6 atoms, 480 k-points, spin-polarised): 66 to 73 s each on 16 vCPUs (AMD EPYC)."]}}